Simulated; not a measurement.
{"formula": "BaCuTeO6", "space_group": "P312", "property": "effective masses", "method": {"name": "r²SCAN without spin–orbit coupling or phonons, as the bare bands' conductivity masses, averaged over each edge's carriers at 300 K", "program": "The DFT code and BoltzTraP2 26.3.1"}, "notes": ["A carrier's mass is the harmonic mean over directions.", "The distance to the next band is the least at one k-point, among the states within 0.1 eV of the edge.", "The masses are averaged over magnetic domains.", "The moments are held in their order, which a real crystal may have lost at 300 K. Another order, even of nearly the same energy, can halve or double a heavy mass.", "The remaining notes are on the crystal's structure and ground state.", "r²SCAN can choose the wrong magnetic order, or give one to a crystal that really has none."], "caution": "Some of these results are doubtful; see the notes after them.", "structure": {"cell": {"a": 5.13, "c": 5.817}, "sites": [["Ba", "1a", 0, 0, 0], ["Cu", "1d", "1/3", "2/3", 0.5], ["Te", "1f", "2/3", "1/3", 0.5], ["O", "6l", 0.386, 0.0019, 0.688]], "relaxed_in": "r²SCAN", "starting_structure": "a calculated one from the Alexandria database"}, "values": {"electron_mass_mₑ": 5.6, "electron_masses_by_direction_mₑ": {"in the ab plane": 4.1, "along c": 24}, "electron_density_of_states_mass_mₑ": 7.4, "effective_density_of_conduction_states_at_300_K_per_cm3": 5e+20, "distance_to_the_next_conduction_band_of_its_spin_eV": 0.35, "hole_mass_mₑ": 7.1, "hole_masses_by_direction_mₑ": {"in the ab plane": 7.2, "along c": 7.0}, "hole_density_of_states_mass_mₑ": 5.3, "effective_density_of_valence_states_at_300_K_per_cm3": 3.1e+20, "distance_to_the_next_valence_band_of_its_spin_eV": 0.5}, "ground_state": {"method": "r²SCAN", "program": "dft", "energy_above_hull_meV_per_atom": 67, "magnetic_order": "antiferromagnetic"}, "notes_on_the_results": {"notes": ["The gap of these bands, 0.46 eV, is well under HSE06's, 1.62, but HSE06 can overstate the gaps of such compounds, so either may be the nearer.", "The real crystal may be a metal, without these band edges.", "The magnetic cell is twice as large as the crystal's primitive cell. That folds the bands, so the next band can be the same one, brought from another wavevector.", "The remaining notes are on the crystal's structure and ground state.", "A distortion to a lower symmetry strains the crystal by up to 2.1% and shifts atoms by up to 0.09 Å, which is averaged out in the structure that is given.", "Without a U, the gap in r²SCAN of a compound with moments on an open d shell can be several times too narrow."], "on_the_method": {"known_error": "We have no test on magnets or on bands as narrow as its electrons' and holes', whose masses depend strongly on the functional, and whose real carriers often hop as small polarons."}}, "run_times": {"this_property": ["r²SCAN single point with band energies, 5 runs (18 atoms, 150 k-points, spin-polarised): from 50 s (bands at 98 k-points) to 1.8 min (bands at 299 k-points) on 16 vCPUs (AMD EPYC), summing to 6.1 min.", "BoltzTraP2, band interpolation and Boltzmann transport (18 atoms, 6 bands, 445 irreducible k-points): 6 s on 4 vCPUs (AMD EPYC).", "Together these used 97 vCPU-minutes."]}}